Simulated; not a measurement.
{"formula": "Rb2CaCdSb2", "space_group": "Ibam", "property": "relaxed structure and formation energy", "method": {"name": "r²SCAN+rVV10", "program": "dft"}, "notes": ["A learned potential took the relaxation's first steps, and DFT finished it. No distortion of lower symmetry was looked for, except any that an order of spins or orbitals brings, so the crystal may be unstable against one.", "The values with spin–orbit coupling rest on a further run, with no atom moved. All the others leave it out.", "The hull is built from a list of measured and predicted phases of these elements, in the same method. Most of those were relaxed by a learned potential and then loosely by DFT, which in a few left the potential's cell as it was.", "The formation energy is relative to bcc Rb, fcc Ca, hcp Cd and rhombohedral Sb.", "Our list of phases has no other structure of this formula, so none was compared.", "The gap in r²SCAN+rVV10 is typically 20 to 30% too narrow, by our tests.", "With spin–orbit coupling a gap in r²SCAN+rVV10 is usually too narrow, so it needn't be nearer the real one than the gap without."], "structure": {"cell": {"a": 7.166, "b": 16.825, "c": 7.303}, "sites": [["Rb", "8j", 0.2361, 0.3231, 0], ["Ca", "4a", 0, 0, 0.25], ["Cd", "4b", 0.5, 0, 0.25], ["Sb", "8j", 0.2358, 0.5988, 0]], "relaxed_in": "r²SCAN+rVV10", "before_relaxation": {"source": "a calculated one from the Alexandria database", "space_group": "Ibam", "cell": {"a": 7.237, "b": 17.152, "c": 7.408}, "sites": [["Rb", "8j", 0.2342, 0.3235, 0], ["Ca", "4a", 0, 0, 0.25], ["Cd", "4b", 0.5, 0, 0.25], ["Sb", "8j", 0.2373, 0.5984, 0]]}}, "values": {"formation_energy_eV_per_atom": -0.756, "energy_above_hull_meV_per_atom": 0, "cohesive_energy_eV_per_atom": 2.56, "band_gap_eV": 1.45, "gap_is_direct": false, "least_direct_gap_eV": 1.48, "density_g_per_cm3": 4.28, "volume_Å3_per_atom": 36.69, "magnetic_order": "none", "formation_energy_with_spin_orbit_eV_per_atom": -0.756, "band_gap_with_spin_orbit_eV": 1.33, "least_direct_gap_with_spin_orbit_eV": 1.34, "dimensions_of_bonding": 3, "is_polar": false, "nearest_neighbours_Å": {"Cd–Sb": 2.99, "Ca–Sb": 3.11, "Rb–Sb": 3.63}, "neighbours": {"Rb": "5 Sb at 3.63 to 4.01 Å, 2 Cd at 3.88 Å, 2 Ca at 3.97 Å and 4 Rb (2 at 4.35 and 2 at 4.41 Å) [1 more Sb at 4.64 Å]", "Ca": "4 Sb at 3.11 Å, 2 Cd at 3.58 Å, 2 Ca at 3.65 Å and 4 Rb at 3.97 Å", "Cd": "4 Sb at 2.99 Å, 2 Ca at 3.58 Å, 2 Cd at 3.65 Å and 4 Rb at 3.88 Å", "Sb": "2 Cd at 2.99 Å, 2 Ca at 3.11 Å and 5 Rb at 3.63 to 4.01 Å [1 more Rb at 4.64 Å]"}, "lowest_mixture_of_other_formulas": [{"formula": "RbCaSb", "space_group": "P4/nmm", "share_of_atoms": 0.5, "formation_energy_eV_per_atom": -0.991, "structure_is_from": "the Materials Project"}, {"formula": "RbCdSb", "space_group": "P4/nmm", "share_of_atoms": 0.5, "formation_energy_eV_per_atom": -0.508, "structure_is_by_analogy": true}], "energy_above_that_mixture_meV_per_atom": -7}, "notes_on_the_results": {"notes": ["The relaxed crystal is itself among the listed phases, one from Alexandria.", "No moments survive from a start with parallel spins.", "The band gap is indirect, from a point near k = (0.43, 0, 0) to Γ. The least direct gap lies at the zone-boundary point k = (0, 1, 0). Here k is in the reciprocal axes of the conventional cell."], "on_the_method": {"known_error": "On compounds with a large volume per atom in our tests, it missed measured formation enthalpies by 0.06 eV per atom and volumes by 1.7% on average. Its competing phases and elements may have used any of our builds. Put on one zero, their energies agreed within 0.13 meV per atom in nine of ten, but about one magnetic run in fifty ended in another state."}}, "run_times": {"relaxation_and_ground_state": ["The learned potential PET-MAD, first guess at the structure, which DFT may not use (12 atoms): 15 s on 4 vCPUs (Intel Xeon).", "r²SCAN+rVV10 single point, 2 runs (12 atoms): 14 s (16 k-points) and 24 s (24 k-points, spin-polarised) on 4 vCPUs (Intel Xeon).", "r²SCAN+rVV10 relaxation, 2 runs (12 atoms): 10 s (96 k-points, 2 steps) and 12 s (24 k-points, 6 steps) on 16 vCPUs.", "r²SCAN+rVV10 single point with band energies (12 atoms, 24 k-points, bands at 45 k-points): 12 s on 16 vCPUs (AMD EPYC).", "r²SCAN+rVV10 single point with band energies (12 atoms, 24 k-points, bands at 17 k-points): 29 s on 4 vCPUs (Intel Xeon).", "r²SCAN+rVV10+SOC single point with band energies, 2 runs (12 atoms, 16 k-points): 14 s (bands at 11 k-points) and 22 s (with a search for the band edges over many further k-points) on 16 vCPUs.", "Together these used 24 vCPU-minutes."]}}